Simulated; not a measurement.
{"material": "Pnma NiGe(001) on Im-3m Ta(110)", "family": "joints between two conductors", "design": {"substrate": "Ta", "film": "NiGe", "fit": 1}, "method": "One abrupt interface between two stoichiometric slabs in vacuum, at 0 K, with the film strained to the substrate. Indices are on the axes of each space group's standard setting. Each crystal was relaxed beforehand in r²SCAN+rVV10 in VASP. The learned potential PET-MAD ranked its faces and endings, and with D3 chose the arrangement, and but for magnetic metals and some other magnets set the film's thinning and inner displacements and each slab's far face, which DFT holds as they are. r²SCAN+rVV10 in our DFT code (PAW, 480 eV, dipole correction) relaxed up to 6 Å on each side of the interface, and the same atoms of each slab alone, for up to three pairs of endings. The values are those of the pair with the highest work of separation less the cost of its two cuts, which is the potential's less what the bare slabs gain in DFT.", "check_against_measurements": {"summary": "The works were compared with published values for 30 pairs. The 6 pairs of solid elements, whose values rest on estimated surface energies, were 0.27 J/m² off (root mean square), but the 24 of a metal on a carbide, nitride or boride, mostly measured as liquid drops and then raised by 28% (the median by which the solid metals' calculated surface energies exceed their liquids' measured surface tensions), were 1.3 J/m² too high on average, and their differences hardly beat predicting none (1.15 against 1.26 J/m²). The work functions of 41 faces, nearly all of elements, were 0.31 eV off, and 0.11 eV too low on average. Works between other compounds, and the distance, are unchecked. About a fifth of the library was added after this comparison: most of its magnets, ordered alloys and semimetals, every crystal of over 24 atoms, and those with Pr, Nd or a noble gas.", "properties": {"work of separation": {"bar": "missed, with an error in a change of 1.18 J/m², against a bar of 0.45 and 1.44 for predicting no change", "least_change_taken_as_resolved": "1.45 J/m²"}, "contact potential": {"bar": "missed, with an error in a change of 0.41 eV, against a bar of 0.30 and 0.82 for predicting no change", "least_change_taken_as_resolved": "0.45 eV"}}}, "warnings": ["Nothing tests how far the two crystals would react in time, or whether this interface could be grown. Other faces, endings or oxygen contents can give very different values."], "substrate": {"formula": "Ta", "space_group": "Im-3m", "lattice_lengths_A": [3.294, 3.294, 3.294], "face": "(110)", "cells_in_the_ending": 1, "outer_planes_before_relaxing": "Ta, Ta at 2.3 Å", "bare_work_function_eV": 4.94}, "film": {"formula": "NiGe", "space_group": "Pnma", "lattice_lengths_A": [5.315, 3.426, 5.777], "face": "(001)", "cells_in_the_ending": 1, "outer_planes_before_relaxing": "Ge, Ni at 0.6 Å, Ni at 1.3 Å, Ge at 1.9 Å", "on_the_relaxed_bare_face": "each element's outermost atom lies at a depth of 0.0 Å for Ge and 0.8 Å for Ni", "note": "The lattice lengths are the unstrained crystal's, and the bare levels the strained film's.", "bare_work_function_eV": 4.56}, "fit": "5 cells of NiGe(001) on 12 of Ta(110), with [1-20] along [1-15], in 92.1 Å² and 140 atoms; the film is strained by +2.5% and −1.3% in the plane and −0.5% along its normal", "values": {"work_of_separation_J_per_m2": 3.7, "shortest_distance_across_A": 2.51, "contact_potential_eV": -0.38}, "standard_errors": {}, "definitions": {"work_of_separation_J_per_m2": "The energy to part the interface into two relaxed slabs, with the film still strained.", "shortest_distance_across_A": "The shortest distance between an atom of the substrate and one of the film.", "contact_potential_eV": "The film's work function less the substrate's, on the bare faces that join."}, "search": ["the learned potential PET-MAD, with D3's dispersion, relaxed 32 placings, and has a work of separation of 3.84 J/m² for this one", "NiGe ends, before relaxing and in one cell of its face, in Ge, Ni at 0.6 Å, Ni at 1.3 Å, Ge at 1.9 Å"], "other_endings": [], "bonding": "shortest distance across 2.51 Å (Ge–Ta, the film's atom first); contacts within 1.17 times their covalent radii and 0.7 Å of both atoms' shortest: Ge–Ta 17.4 per nm² at 2.51–3.24 Å, Ni–Ta 23.9 per nm² at 2.60–3.25 Å", "structure": {"cell_A": [[2.853, 8.069, 0.0], [-11.411, 0.0, 0.0], [0.0, 0.0, 34.56]], "symbols": "Ta Ta Ta Ta Ta Ta Ta Ta Ta Ta Ta Ta Ta Ta Ta Ta Ta Ta Ta Ta Ta Ta Ta Ta Ta Ta Ta Ta Ta Ta Ta Ta Ta Ta Ta Ta Ta Ta Ta Ta Ta Ta Ta Ta Ta Ta Ta Ta Ta Ta Ta Ta Ta Ta Ta Ta Ta Ta Ta Ta Ge Ni Ni Ge Ge Ni Ni Ge Ge Ni Ni Ge Ge Ni Ni Ge Ge Ni Ni Ge Ge Ni Ni Ge Ge Ni Ni Ge Ge Ni Ni Ge Ge Ni Ni Ge Ge Ni Ni Ge Ge Ni Ni Ge Ge Ni Ni Ge Ge Ni Ni Ge Ge Ni Ni Ge Ge Ni Ni Ge Ge Ni Ni Ge Ge Ni Ni Ge Ge Ni Ni Ge Ge Ni Ni Ge Ge Ni Ni Ge", "substrate_atoms": 60, "positions_from_the_learned_potential_A": [[-5.7, 8.07, 6.68], [-7.61, 1.34, 8.88], [-8.56, -0.0, 11.24], [-7.61, 1.33, 13.62], [-8.54, 0.04, 16.11], [-9.51, 2.69, 6.68], [-8.56, 4.03, 8.88], [-9.51, 2.69, 11.24], [-8.53, 4.02, 13.64], [-9.39, 2.72, 16.03], [-2.85, 8.07, 6.68], [-4.75, 1.34, 8.88], [-5.71, -0.0, 11.24], [-4.77, 1.37, 13.56], [-2.89, 8.0, 15.7], [-6.66, 2.69, 6.68], [-5.71, 4.03, 8.88], [-6.66, 2.69, 11.24], [-5.7, 4.1, 13.59], [-6.52, 2.72, 15.76], [-7.61, 5.38, 6.68], [-6.66, 6.72, 8.88], [-7.61, 5.38, 11.24], [-6.66, 6.8, 13.6], [-7.59, 5.55, 15.82], [0.0, 8.07, 6.68], [-1.9, 1.34, 8.88], [-2.85, -0.0, 11.24], [-1.92, 1.29, 13.55], [-2.9, 0.0, 15.99], [-3.8, 2.69, 6.68], [-2.85, 4.03, 8.88], [-3.8, 2.69, 11.24], [-2.87, 3.98, 13.53], [-3.74, 2.73, 15.94], [-4.75, 5.38, 6.68], [-3.8, 6.72, 8.88], [-4.75, 5.38, 11.24], [-3.83, 6.68, 13.58], [-4.74, 5.39, 16.13], [-8.56, 8.07, 6.68], [-10.46, 1.34, 8.88], [0.0, 0.0, 11.24], [-10.44, 1.41, 13.6], [-0.14, 0.08, 15.7], [-0.95, 2.69, 6.68], [0.0, 4.03, 8.88], [-0.95, 2.69, 11.24], [0.02, 4.07, 13.58], [-1.01, 2.65, 15.69], [-1.9, 5.38, 6.68], [-0.95, 6.72, 8.88], [-1.9, 5.38, 11.24], [-0.96, 6.74, 13.57], [-1.99, 5.31, 15.69], [0.95, 5.38, 6.68], [1.9, 6.72, 8.88], [0.95, 5.38, 11.24], [1.9, 6.67, 13.58], [0.95, 5.34, 16.01], [-3.82, 3.44, 27.88], [-1.82, 2.28, 27.35], [-4.31, 1.5, 26.75], [-6.41, 2.64, 26.25], [-2.71, 2.01, 25.14], [-4.83, 3.14, 24.59], [-7.37, 2.34, 23.93], [-5.25, 1.21, 23.31], [-3.85, 3.45, 22.34], [-1.71, 2.34, 21.7], [-4.27, 1.55, 21.04], [-6.41, 2.57, 20.38], [-2.71, 2.19, 19.38], [-4.87, 3.32, 18.7], [-7.38, 1.91, 18.06], [-5.04, 1.23, 17.76], [-8.96, 1.83, 27.88], [-6.95, 0.67, 27.35], [-6.59, 7.96, 26.75], [-0.13, 1.02, 26.25], [-7.85, 0.4, 25.14], [-9.96, 1.53, 24.59], [-1.09, 0.73, 23.93], [-7.53, 7.67, 23.31], [-8.98, 1.8, 22.34], [-6.87, 0.67, 21.7], [-6.58, 7.92, 21.05], [-0.1, 1.06, 20.4], [-7.84, 0.16, 19.43], [-9.85, 1.44, 18.75], [-1.12, 0.95, 18.11], [-7.63, 7.47, 17.9], [-2.68, 0.21, 27.88], [2.18, 7.12, 27.35], [-0.32, 6.35, 26.75], [-2.42, 7.48, 26.25], [1.28, 6.86, 25.14], [-0.83, 7.98, 24.59], [-3.38, 7.19, 23.93], [-1.25, 6.05, 23.31], [-2.71, 0.26, 22.34], [2.28, 7.2, 21.7], [-0.26, 6.42, 21.09], [-2.42, 7.48, 20.46], [1.36, 7.03, 19.44], [-3.56, 0.03, 19.04], [-3.39, 7.09, 18.09], [-1.03, 6.22, 17.82], [-4.97, 6.67, 27.88], [-2.96, 5.51, 27.35], [-5.45, 4.73, 26.75], [-7.55, 5.86, 26.25], [-3.85, 5.24, 25.14], [-5.97, 6.37, 24.59], [-8.51, 5.57, 23.93], [-6.39, 4.44, 23.31], [-5.0, 6.64, 22.34], [-2.88, 5.56, 21.72], [-5.43, 4.69, 21.02], [-7.56, 5.82, 20.46], [-3.77, 5.25, 19.45], [-5.9, 6.13, 18.73], [-8.73, 5.47, 18.26], [-6.83, 4.19, 17.85], [1.31, 5.05, 27.88], [-8.09, 3.9, 27.35], [0.83, 3.12, 26.75], [-1.27, 4.25, 26.25], [-8.99, 3.63, 25.14], [0.31, 4.76, 24.59], [-2.24, 3.96, 23.93], [-0.11, 2.83, 23.31], [1.31, 5.08, 22.31], [-7.98, 3.86, 21.69], [0.87, 3.12, 21.09], [-1.3, 4.29, 20.49], [-8.93, 3.48, 19.43], [0.41, 4.92, 19.13], [-2.27, 4.05, 18.04], [0.08, 3.07, 17.91]], "relaxed_positions_A": [[-5.7, 8.07, 6.68], [-7.61, 1.34, 8.88], [-8.56, 0.0, 11.24], [-7.6, 1.35, 13.58], [-8.46, 0.08, 16.04], [-9.51, 2.69, 6.68], [-8.56, 4.03, 8.88], [-9.51, 2.69, 11.24], [-8.53, 4.03, 13.57], [-9.35, 2.75, 16.04], [-2.85, 8.07, 6.68], [-4.75, 1.34, 8.88], [-5.71, 0.0, 11.24], [-4.73, 1.35, 13.56], [-2.84, 7.99, 15.77], [-6.66, 2.69, 6.68], [-5.71, 4.03, 8.88], [-6.66, 2.69, 11.24], [-5.68, 4.08, 13.56], [-6.46, 2.7, 15.78], [-7.61, 5.38, 6.68], [-6.66, 6.72, 8.88], [-7.61, 5.38, 11.24], [-6.64, 6.79, 13.55], [-7.58, 5.47, 15.74], [0.0, 8.07, 6.68], [-1.9, 1.34, 8.88], [-2.85, 0.0, 11.24], [-1.88, 1.28, 13.56], [-2.85, -0.01, 16.02], [-3.8, 2.69, 6.68], [-2.85, 4.03, 8.88], [-3.8, 2.69, 11.24], [-2.85, 3.97, 13.51], [-3.71, 2.7, 16.05], [-4.75, 5.38, 6.68], [-3.8, 6.72, 8.88], [-4.75, 5.38, 11.24], [-3.82, 6.71, 13.57], [-4.76, 5.38, 16.19], [-8.56, 8.07, 6.68], [-10.46, 1.34, 8.88], [0.0, 0.0, 11.24], [-10.43, 1.38, 13.6], [-0.05, 0.07, 15.9], [-0.95, 2.69, 6.68], [0.0, 4.03, 8.88], [-0.95, 2.69, 11.24], [0.02, 4.05, 13.55], [-0.99, 2.64, 15.73], [-1.9, 5.38, 6.68], [-0.95, 6.72, 8.88], [-1.9, 5.38, 11.24], [-0.93, 6.72, 13.55], [-2.03, 5.29, 15.68], [0.95, 5.38, 6.68], [1.9, 6.72, 8.88], [0.95, 5.38, 11.24], [1.93, 6.7, 13.6], [0.94, 5.37, 16.02], [-3.85, 3.44, 27.95], [-1.84, 2.28, 27.41], [-4.33, 1.5, 26.82], [-6.43, 2.64, 26.32], [-2.73, 2.01, 25.21], [-4.85, 3.14, 24.66], [-7.39, 2.34, 23.99], [-5.27, 1.21, 23.37], [-3.86, 3.44, 22.41], [-1.7, 2.31, 21.74], [-4.33, 1.56, 21.11], [-6.48, 2.59, 20.42], [-2.83, 2.23, 19.49], [-4.91, 3.41, 18.77], [-7.51, 1.9, 18.08], [-5.17, 1.3, 17.87], [-8.98, 1.83, 27.95], [-6.98, 0.67, 27.41], [-6.61, 7.96, 26.82], [-0.16, 1.02, 26.32], [-7.87, 0.4, 25.21], [-9.99, 1.53, 24.66], [-1.12, 0.73, 23.99], [-7.55, 7.67, 23.37], [-9.04, 1.81, 22.38], [-6.91, 0.69, 21.77], [-6.61, 7.9, 21.12], [-0.08, 1.09, 20.34], [-7.91, 0.15, 19.47], [-9.95, 1.33, 18.48], [-1.35, 1.18, 18.05], [-7.3, 7.17, 17.87], [-2.71, 0.21, 27.95], [2.15, 7.12, 27.41], [-0.34, 6.35, 26.82], [-2.44, 7.48, 26.32], [1.26, 6.86, 25.21], [-0.86, 7.98, 24.66], [-3.4, 7.19, 23.99], [-1.28, 6.05, 23.37], [-2.73, 0.27, 22.4], [2.26, 7.27, 21.7], [-0.27, 6.46, 21.14], [-2.46, 7.5, 20.52], [1.36, 7.15, 19.33], [-3.63, 0.03, 19.06], [-3.42, 7.14, 18.16], [-1.12, 6.23, 17.82], [-4.99, 6.67, 27.95], [-2.98, 5.51, 27.41], [-5.47, 4.73, 26.82], [-7.57, 5.86, 26.32], [-3.88, 5.24, 25.21], [-5.99, 6.37, 24.66], [-8.53, 5.57, 23.99], [-6.41, 4.44, 23.37], [-5.03, 6.64, 22.4], [-2.9, 5.56, 21.81], [-5.42, 4.67, 21.11], [-7.6, 5.81, 20.49], [-3.63, 5.21, 19.52], [-5.74, 5.94, 18.93], [-8.81, 5.49, 18.2], [-6.92, 4.17, 17.87], [1.29, 5.05, 27.95], [-8.12, 3.9, 27.41], [0.8, 3.12, 26.82], [-1.3, 4.25, 26.32], [-9.01, 3.63, 25.21], [0.28, 4.76, 24.66], [-2.26, 3.96, 23.99], [-0.13, 2.83, 23.37], [1.3, 5.14, 22.36], [-8.02, 3.88, 21.74], [0.82, 3.18, 21.17], [-1.29, 4.31, 20.57], [-9.04, 3.45, 19.42], [0.37, 5.0, 19.19], [-2.17, 3.98, 18.1], [0.11, 3.17, 17.92]], "largest_force_eV_per_A": 0.065}, "run_times": ["structure search with the learned potential PET-MAD and D3 (140 atoms): 197 s on 16 vCPUs (AMD EPYC).", "r²SCAN+rVV10 relaxation of a slab in our DFT code, 3 runs (60 to 140 atoms): 62 to 641 s each on 16 vCPUs (AMD EPYC, Intel Xeon).", "r²SCAN+rVV10 single point of a slab in our DFT code (140 atoms): 254 s on 60 vCPUs (Intel Xeon).", "r²SCAN+rVV10 single point of a slab in our DFT code, 2 runs (60 to 80 atoms): 86 to 152 s each on 16 vCPUs (AMD EPYC, Intel Xeon)."]}